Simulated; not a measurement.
{"material": "amorphous Fe₅₉Cr₂₅B₁₁Si₅", "nominal_atomic_percent": {"B": 11.0, "Cr": 25.0, "Fe": 59.0, "Si": 5.0}, "how_its_cells_were_made": "The learned potential PET-OMat-S 1.0 cooled 4 melts of about 99 atoms (starting temperature 2400 to 2500 K) at 67 to 70 K/ps, with its pressure corrected to DFT's, to 45% of their starting temperature, and then to 300 K in a few ps. VASP, in r²SCAN at one k-point, with collinear spin from a ferromagnetic start, then relaxed each glass's atoms and volume at 0 K. So fast a quench leaves more disorder than a real glass has, and the composition may really crystallise or unmix.", "cell": "Number 2 of 3. One cell's values scatter about the glass's.", "atoms_in_the_cell": {"B": 12, "Cr": 25, "Fe": 59, "Si": 5}, "structure": {"method": "A learned potential's quench, relaxed in r²SCAN by VASP.", "cubic_cell_side_angstrom": 10.532, "positions_angstrom": {"B": [[9.36, 3.4, 2.25], [2.78, 4.87, 6.68], [4.06, 2.16, 1.69], [1.3, 7.93, 10.46], [8.82, 2.59, 9.65], [5.58, 9.61, 2.35], [6.63, 3.46, 6.92], [0.5, 0.7, 0.15], [9.47, 6.26, 7.8], [2.37, 7.52, 1.24], [0.31, 5.68, 3.09], [7.55, 0.39, 8.59]], "Cr": [[6.88, 1.54, 10.36], [5.62, 10.18, 8.62], [0.1, 8.12, 6.99], [7.84, 2.48, 5.29], [6.81, 8.03, 3.1], [7.4, 5.28, 2.58], [4.25, 0.95, 10.35], [4.45, 8.65, 4.12], [3.27, 5.99, 4.93], [9.99, 7.28, 9.59], [3.58, 7.41, 9.95], [0.37, 7.45, 1.81], [7.47, 2.7, 3.06], [0.67, 9.64, 9.15], [9.91, 4.43, 8.99], [9.5, 9.03, 2.9], [0.03, 1.78, 8.44], [8.91, 1.16, 1.81], [6.08, 7.03, 0.62], [5.2, 9.3, 0.25], [1.39, 1.7, 5.71], [1.79, 7.54, 8.38], [4.2, 3.19, 10.04], [0.99, 0.18, 2.43], [4.55, 3.9, 7.43]], "Fe": [[3.54, 1.32, 7.43], [8.32, 4.68, 6.81], [5.64, 7.78, 8.47], [9.38, 4.46, 4.16], [5.94, 1.07, 1.84], [10.03, 9.39, 0.63], [8.21, 0.18, 4.1], [5.83, 0.14, 4.21], [5.26, 7.1, 5.67], [7.99, 3.74, 0.63], [9.67, 0.79, 6.0], [5.48, 1.83, 5.93], [8.99, 8.72, 5.24], [5.75, 4.34, 4.95], [0.81, 7.16, 4.56], [5.24, 5.47, 9.49], [2.41, 9.65, 0.57], [3.74, 0.11, 2.36], [0.98, 3.85, 2.34], [4.86, 2.26, 3.63], [1.64, 10.21, 7.05], [2.21, 8.69, 3.21], [7.31, 6.32, 4.96], [6.98, 3.84, 9.01], [6.24, 5.62, 7.27], [3.31, 0.36, 4.89], [2.62, 8.3, 5.92], [2.84, 5.07, 8.84], [7.24, 0.14, 6.56], [1.84, 3.29, 7.44], [7.89, 7.59, 7.32], [2.34, 2.1, 3.4], [3.72, 5.49, 0.96], [9.72, 5.32, 1.22], [5.58, 3.78, 1.49], [10.24, 2.14, 3.82], [2.14, 1.83, 1.0], [9.13, 6.8, 3.45], [3.85, 6.61, 7.4], [1.29, 4.34, 4.74], [1.39, 5.8, 0.08], [9.06, 0.56, 9.9], [4.64, 9.61, 6.52], [5.11, 6.01, 3.17], [0.91, 5.64, 6.91], [5.81, 1.92, 8.25], [9.21, 9.91, 7.77], [7.66, 8.89, 9.56], [7.53, 9.72, 1.38], [4.19, 7.91, 1.97], [7.75, 6.12, 9.35], [8.21, 2.14, 7.72], [2.14, 1.14, 9.32], [3.45, 3.2, 5.38], [2.28, 6.1, 2.76], [0.64, 9.8, 4.8], [3.38, 9.54, 8.68], [10.36, 2.7, 0.53], [8.41, 7.4, 1.07]], "Si": [[10.12, 3.25, 6.4], [9.47, 6.41, 5.74], [1.63, 3.44, 9.83], [3.54, 4.12, 3.01], [6.72, 8.81, 5.42]]}}, "density": {"method": "The volume that VASP's r²SCAN gave after the learned potential's quench.", "known_error": "Against 31 measured amorphous metals it was 3% high on average, and its root-mean-square error in a change was 9%.", "g_per_cm3": 6.91}}